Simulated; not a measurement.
{"formula": "RuAl", "space_group": "Pm-3m", "property": "the elastic constants, and the bulk, shear and Young's moduli, in HSE06", "method": {"name": "small strains in HSE06, starting from the crystal as relaxed in HSE06", "program": "dft", "run_in": "HSE06", "in_general": "The crystal is relaxed in HSE06, with D3 dispersion if its ground state is in HSE06+D3 or has layers, chains or molecules, and strained slightly along each independent direction, in its magnetic order. Each cell's atoms are relaxed on a coarse k-mesh, and r²SCAN's change of stress on a fine one corrects for that, except in magnetic, correlated or nearly gapless insulators. The moduli are Hill's means at 0 K. The DFT code relaxes the crystal and each strained cell's atoms, and gives the stresses. Our own scripts combine them and fit the constants."}, "caution": "Some of these results are doubtful; see the notes after them.", "values": {"bulk_modulus_in_HSE06_in_GPa": 226, "shear_modulus_in_HSE06_in_GPa": 116, "Young's_modulus_in_HSE06_in_GPa": 297}, "structure": {"cell": {"a": 2.972}, "sites": [["Ru", "1a", 0, 0, 0], ["Al", "1b", 0.5, 0.5, 0.5]], "relaxed_in": "HSE06", "starting_structure": "a measured one from the Crystallography Open Database"}, "notes_on_the_results": {"notes": ["The DFT code strained the relaxed crystal in HSE06. Its largest moment is 0.21 μB. Its stresses are corrected for a coarse k-mesh by runs of r²SCAN. r²SCAN has next to no gap there, so that correction is rough.", "Elastic constants in GPa (atoms relaxed under strains of about 2%): C₁₁ = 359, C₁₂ = 160, C₄₄ = 128.", "A polycrystal, by Hill's mean: bulk modulus 226 GPa, shear modulus 116 GPa, Young's modulus 297 GPa, Poisson's ratio 0.28.", "With 2,916 k-points on the coarse mesh in place of 2,197, the bulk and shear moduli are 227 and 114 GPa, and single strains' stiffnesses move by up to 4%.", "Held at the hybrid's lattice and not its own, and with its atoms relaxed, r²SCAN gives a bulk modulus of 233 GPa and a shear modulus of 120 GPa."], "on_the_method": {"caveats": ["The DFT code strained the relaxed crystal in HSE06. Its largest moment is 0.21 μB. Its stresses are corrected for a coarse k-mesh by runs of r²SCAN.", "r²SCAN has next to no gap there, so that correction is rough.", "With 2,916 k-points on the coarse mesh in place of 2,197, the bulk and shear moduli are 227 and 114 GPa, and single strains' stiffnesses move by up to 4%."]}}, "run_times": {"this_calculation": ["r²SCAN relaxation in a fixed cell for the elastic constants, 6 runs (2 atoms, 27×27×27 k-mesh, spin-polarised, 1 step): 7 to 54 s each on 16 vCPUs, summing to 2.2 min.", "HSE06 relaxation in a fixed cell for the elastic constants, 5 runs (2 atoms, 13×13×13 k-mesh, spin-polarised, 1 step): 49 s to 5.3 min each on 16 vCPUs, summing to 14 min.", "r²SCAN single point for the elastic constants, 12 runs (2 atoms, spin-polarised): from 6 s (13×13×13 k-mesh) to 34 s (27×27×27 k-mesh) on 4 vCPUs (Intel Xeon), summing to 4.3 min.", "r²SCAN single point for the elastic constants, 4 runs (2 atoms, 27×27×27 k-mesh, spin-polarised): 18 to 23 s each on 16 vCPUs (AMD EPYC), summing to 82 s.", "HSE06 single point for the elastic constants, 2 runs (2 atoms, 2,916 k-points, spin-polarised): 2.7 min each on 16 vCPUs (AMD EPYC).", "Together these used 6.4 vCPU-hours."]}}